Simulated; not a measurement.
{"formula": "Li3CrH6", "space_group": "R-3c", "property": "Bader charges", "method": {"name": "r²SCAN, with Bader's analysis of the density", "program": "our DFT code", "known_error": "In our tests on over 100 crystals, our DFT code's and VASP's mean charges of an element differed by 0.01 e in the median, and by about 0.3 e at most, in perchlorates, where our DFT code's match a calculation with all the electrons."}, "notes": ["A Bader charge is not an oxidation state: in a salt it's usually smaller, and in an alloy it also counts how the atoms share the space.", "Our own script averages the atoms' charges, and gives any maximum of the density on a bond between two like atoms of a non-metal or metalloid to those atoms.", "The remaining notes are on the crystal's structure and ground state.", "r²SCAN can choose the wrong magnetic order, or give one to a crystal that really has none."], "caution": "The crystal's structure or ground state is in some doubt; see the notes after the results.", "structure": {"cell": {"a": 8.019, "c": 9.655}, "sites": [["Li", "18e", 0.3041, 0, 0.25], ["Cr", "6b", 0, 0, 0], ["H", "36f", 0.0597, 0.2027, 0.4065]], "relaxed_in": "r²SCAN", "starting_structure": "a calculated one from the Alexandria database"}, "values": {"mean_charges_e": {"Li": 0.89, "Cr": 1.25, "H": -0.65}, "mean_basin_volumes_Å3": {"Li": 3.7, "Cr": 11.4, "H": 11.2}}, "ground_state": {"method": "r²SCAN", "program": "our DFT code", "energy_above_hull_meV_per_atom": 23, "magnetic_order": "antiferromagnetic"}, "notes_on_the_results": {"notes": ["The remaining notes are on the crystal's structure and ground state.", "The crystal lies 23 meV per atom above another structure of this formula, one from our own calculations in space group R-3.", "Without a U, the gap in r²SCAN of a compound with moments on an open d shell can be several times too narrow."]}, "run_times": {"this_property": ["Our DFT code, r²SCAN single point with Bader charges (40 atoms, 128 k-points, spin-polarised): 11 s on 16 vCPUs (AMD EPYC)."]}}